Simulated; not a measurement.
{"formula": "TbN", "space_group": "Fm-3m", "property": "the elastic constants, and the bulk, shear and Young's moduli", "method": {"name": "small strains, starting from the crystal as relaxed in revPBE", "program": "our DFT code", "run_in": "revPBE", "as_run": ["Our DFT code strained the relaxed crystal, in revPBE."], "in_general": "The cell is strained slightly along each independent direction, its atoms are relaxed, and the elastic constants are read from the stresses, in the ground state's own method and magnetic order. The moduli are Hill's means for a dense polycrystal at 0 K. They say how a perfect crystal gives at first, and nothing of when it yields or breaks. Our DFT code, VASP or ABINIT gives the forces and stresses, and our own scripts fit the constants to them. Outside our DFT code they also relax the atoms, and they correct VASP's stress for its cutoff.", "caveats": ["Our PAW files hold the 4f electrons of Tb in the core, as those of a trivalent ion, so its 4f moments and levels are left out unless a method treats that shell by name."]}, "notes": ["Our DFT code strained the relaxed crystal, in revPBE."], "structure": {"cell": {"a": 4.973}, "sites": [["Tb", "4a", 0, 0, 0], ["N", "4b", 0.5, 0.5, 0.5]], "relaxed_in": "revPBE", "starting_structure": "a measured one from the Crystallography Open Database"}, "values": {"bulk_modulus_in_GPa": 152, "shear_modulus_in_GPa": 116, "Young's_modulus_in_GPa": 278}, "notes_on_the_results": {"notes": ["Elastic constants in GPa (atoms relaxed under strains of about 2%): C₁₁ = 306, C₁₂ = 74.9, C₄₄ = 117.", "A polycrystal, by Hill's mean: bulk modulus 152 GPa, shear modulus 116 GPa, Young's modulus 278 GPa, Poisson's ratio 0.20."]}, "run_times": {"this_calculation": ["Our DFT code, revPBE relaxation in a fixed cell for the elastic constants, 2 runs (2 atoms, 23×23×23 k-mesh, 1 step): 3 to 4 s each on 16 vCPUs (AMD EPYC)."]}}